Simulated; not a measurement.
{"formula": "AgAuTe4", "space_group": "P2/c", "property": "the elastic constants, and the bulk, shear and Young's moduli, in a hybrid", "method": {"name": "small strains in a hybrid, starting from the crystal as relaxed in HSEsol", "program": "dft", "run_in": "HSEsol", "as_run": ["The DFT code strained the relaxed crystal in HSEsol. Its stresses are corrected for a coarse k-mesh by runs of r²SCAN. r²SCAN has next to no gap there, so that correction is rough."], "by_quantity": ["bulk modulus: HSEsol, Hill's mean"], "in_general": "The crystal is strained slightly along each independent direction, in the hybrid that relaxed it and its own magnetic order. Each cell's atoms are relaxed on a coarse k-mesh, and r²SCAN's change of stress on a fine one corrects for that, except in a magnetic or correlated insulator, or where a strain nearly closes r²SCAN's gap. The moduli are Hill's means at 0 K. The DFT code relaxes the crystal and each strained cell's atoms, and gives the stresses. Our own scripts combine them and fit the constants.", "caveats": ["Those differ slightly, which adds to the error of any difference between the runs, and can by itself fail a check."]}, "caution": "Some of these results are doubtful; see the notes after them.", "structure": {"cell": {"a": 8.887, "b": 4.503, "c": 10.055, "beta": 124.02}, "sites": [["Ag", "2e", 0, 0.0366, 0.25], ["Au", "2b", 0.5, 0.5, 0], ["Te", "4g", 0.2057, 0.4695, 0.2037], ["Te", "4g", 0.3069, 0.1046, 0.044]], "relaxed_in": "HSEsol", "starting_structure": "a measured one from the Crystallography Open Database"}, "values": {"bulk_modulus_in_GPa": 38, "shear_modulus_in_GPa": 23, "Young's_modulus_in_GPa": 57}, "notes_on_the_results": {"notes": ["The DFT code strained the relaxed crystal in HSEsol. Its stresses are corrected for a coarse k-mesh by runs of r²SCAN. r²SCAN has next to no gap there, so that correction is rough.", "Elastic constants in GPa (atoms relaxed under strains of about 2%, x along a and y in the plane of a and b): C₁₁ = 70.6, C₁₂ = 28.7, C₁₃ = 26.5, C₂₂ = 43.6, C₂₃ = 21.0, C₃₃ = 96.4, C₄₄ = 18.7, C₅₅ = 28.5, C₆₆ = 32.3, C₁₅ = −3.9, C₂₅ = −4.5, C₃₅ = 9.9, C₄₆ = −7.5.", "A polycrystal, by Hill's mean: bulk modulus 38.3 GPa, shear modulus 22.6 GPa, Young's modulus 56.7 GPa, Poisson's ratio 0.25.", "A strain moves atoms by up to 0.07 Å, so a constant may depend on the strain's size.", "With 30 k-points on the coarse mesh in place of 16, the bulk and shear moduli are 38.3 and 22.5 GPa, and single strains' stiffnesses move by up to 3%.", "Held at the hybrid's lattice and not its own, and with its atoms relaxed, r²SCAN gives a bulk modulus of 41.6 GPa and a shear modulus of 22.4 GPa."], "on_the_method": {"caveats": ["With 30 k-points on the coarse mesh in place of 16, the bulk and shear moduli are 38.3 and 22.5 GPa, and single strains' stiffnesses move by up to 3%."]}}, "run_times": {"this_calculation": ["r²SCAN relaxation in a fixed cell for the elastic constants, 9 runs (12 atoms, 637 k-points): from 2.3 min (6 steps) to 5.8 min (7 steps) on 16 vCPUs (AMD EPYC), summing to 31 min.", "HSEsol relaxation in a fixed cell for the elastic constants, 8 runs (12 atoms, 16 k-points, 5 steps): 4.9 to 9.2 min each on 16 vCPUs, summing to 59 min.", "r²SCAN single point for the elastic constants, 16 runs (12 atoms): from 7 s (16 k-points) to 12 s (30 k-points) on 4 vCPUs (AMD EPYC), summing to 2.4 min.", "r²SCAN single point for the elastic constants, 8 runs (12 atoms, 637 k-points): 25 s to 1.9 min each on 16 vCPUs, summing to 6.9 min.", "HSEsol single point for the elastic constants, 8 runs (12 atoms, 30 k-points): 91 s to 9.8 min each on 16 vCPUs, summing to 34 min.", "Together these used 35 vCPU-hours."]}}